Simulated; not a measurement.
{"material": "amorphous SiO₂/largely crystalline HfO₂ with an oxide layer of 75% Ag and 25% Mo", "family": "dipole layers between amorphous silica and largely crystalline hafnia", "design": {"dopant": "Mo", "codopant": "Ag", "share": 75}, "added_cations_1e14_per_cm2": {"Ag": 5.44, "Mo": 1.81}, "method": "Learned potentials made this structure. NEP89 quenched the two films, and PET-MAD relaxed them, and then, with every mass set to 25 u, melted the middle of the stack at 5000 K, held it at 3200 K for 4.5 ps, cooled it to 1400 K in 9 ps and then to 100 K, and relaxed it. r²SCAN at 500 eV (PAW, Γ point, dipole correction) then relaxed it for up to 12 steps, towards 0.12 eV/Å. Atoms tagged 0 stayed where the potentials put them, and those tagged 2 moved as one body. The undoped stacks' and crystalline oxides' values were calculated beforehand in the DFT code, with the same PAW files. A threshold shift is the vacuum step of a blank, which is the same stack with a layer of HfO₂, less this stack's.", "check_against_measurements": "This method missed its check: for six elements, differences between mean shifts were 0.32 V off, where 0.25 was allowed and predicting no change gives 0.44. That supports a large change's direction, and not its size. The other quantities are unchecked. No measured shift was compared for Ag. No measured shift was compared for Mo.", "limits": "There is no silicon channel, gate metal or fixed charge, and the layer was put at the interface by hand. The potentials have no explicit long-range electrostatics. PET-MAD's energies favour large dipoles more than r²SCAN's do, so it probably exaggerates differences between layers. The slab's free faces can set its gap. The melt's height is fixed by an assumed volume for each oxide, which the added thickness mostly repeats.", "note": "This is one small glass. Its step scatters from glass to glass by 0.6 to 1.2 V, depending on the layer, so only the mean of many is a prediction. A state's shares are as the DFT code divides it among the atoms, and another division would give other shares.", "zero_of_the_shifts": "The blank only adds HfO₂ to HfO₂, which should shift nothing, yet its vacuum step lies 0.26 ± 0.05 V from that of the stack with no layer, for an unknown cause. So the zero of these shifts is unsure by about that much, and those from the blank were mostly more negative than the measured ones.", "threshold_shift_of_all_cells_V": {"mean": -0.892, "standard_error": 0.084, "cells": 124, "mean_from_the_stack_with_no_layer": -0.617}, "r2SCAN": {"vacuum_step_hafnia_less_silica_eV": -1.852, "slab_gap_eV": 1.416, "highest_filled_state_shares": {"O": 0.43, "Si": 0.03, "Hf": 0.0, "Ag": 0.54, "Mo": 0.0}, "lowest_empty_state_shares": {"O": 0.34, "Si": 0.01, "Hf": 0.01, "Ag": 0.05, "Mo": 0.58}, "threshold_shift_V": 0.023, "largest_force_left_eV_per_angstrom": 0.118, "dopants": {"Ag": {"effective_coordination_number": 3.51, "oxygen_bond_angstrom": 2.343, "share_of_its_oxygens_on_Si": 0.47, "share_of_its_oxygens_on_Hf": 0.47}, "Mo": {"effective_coordination_number": 4.3, "oxygen_bond_angstrom": 1.802, "share_of_its_oxygens_on_Si": 0.33, "share_of_its_oxygens_on_Hf": 0.44}}, "Si_O_Si_bridges": 43, "oxygens_on_one_Si": 10, "O_O_bonds": 0}, "structure_from_the_learned_potentials": {"cell_angstrom": [10.5, 10.5, 29.0], "elements": "O O Si O O Si O O O O Si Si O Si O O Si Si Si O Si O O O Si Si O O O O Si Si O O O O Si O O O O O Si O Si Si O Si O O O O Si O O O O O O O O Si O Si Si Si O O Si O O O O O Hf O O O O O O Hf Hf Hf Hf O Hf Hf O O O O O O O Hf O Hf O O O O O O Hf O Hf Hf O O Hf O Hf O O O O O Hf Hf Hf O O Hf O O O Hf O O O Hf Hf O O Hf O O O O Hf Hf O O O Ag Ag O Ag Ag O O O Mo O Ag O O Mo Ag O", "tags": "10011100110111100111001010010100011010000001010000110001011001111111010121122121211112211111222221211221122211222122111111112222111221221211222211111111111111111", "positions_angstrom": [[8.718, 4.116, 12.207], [4.109, 6.675, 7.453], [1.584, 4.051, 7.976], [9.333, 9.477, 12.058], [5.646, 3.528, 10.735], [1.749, 3.935, 11.069], [2.352, 7.379, 5.7], [8.678, 5.124, 7.594], [1.89, 1.219, 9.67], [8.821, 3.493, 9.698], [1.629, 8.667, 6.421], [8.313, 5.683, 12.196], [0.071, 1.233, 14.091], [2.051, 8.407, 9.595], [6.848, 10.393, 12.316], [1.655, 8.47, 8.047], [7.398, 9.168, 8.51], [1.126, 2.04, 14.959], [8.141, 10.432, 11.409], [3.045, 3.094, 11.495], [3.836, 0.393, 6.278], [2.869, 3.189, 7.508], [3.11, 7.665, 12.391], [0.127, 3.354, 7.812], [3.061, 6.418, 11.378], [7.943, 5.652, 6.23], [7.91, 9.407, 5.41], [0.747, 8.514, 10.605], [6.96, 10.434, 7.589], [2.682, 6.964, 9.907], [5.672, 6.67, 7.873], [6.789, 10.482, 5.968], [5.194, 10.15, 5.728], [3.234, 9.497, 9.874], [2.649, 1.666, 14.303], [5.534, 3.272, 6.635], [10.298, 8.184, 11.886], [0.074, 8.82, 5.933], [6.182, 8.06, 8.569], [6.534, 6.389, 6.542], [7.602, 4.289, 5.357], [2.514, 9.981, 6.026], [3.943, 3.288, 6.279], [4.492, 1.184, 10.451], [9.007, 8.393, 6.135], [4.087, 2.577, 14.338], [3.984, 0.674, 7.884], [2.973, 6.073, 6.447], [8.116, 2.613, 7.26], [3.692, 1.853, 5.524], [0.393, 3.12, 11.423], [1.76, 4.361, 9.539], [9.042, 3.619, 8.108], [3.614, 4.779, 5.625], [7.008, 1.477, 5.324], [7.088, 5.818, 11.156], [8.846, 6.849, 5.582], [1.933, 5.349, 11.88], [1.811, 9.154, 15.669], [8.65, 8.45, 7.734], [5.913, 5.393, 8.841], [3.313, 0.608, 9.4], [8.801, 1.454, 11.333], [9.281, 2.997, 11.168], [4.546, 2.511, 11.379], [5.799, 5.122, 10.455], [9.46, 6.782, 11.788], [4.524, 5.776, 11.194], [7.038, 2.917, 6.094], [7.832, 9.756, 9.944], [1.665, 5.462, 7.198], [4.907, 2.271, 12.96], [0.538, 5.892, 23.67], [6.347, 7.867, 18.756], [2.904, 4.108, 19.429], [8.178, 7.633, 21.661], [5.457, 0.638, 21.856], [5.696, 7.755, 13.754], [8.222, 2.381, 23.615], [4.144, 9.438, 20.025], [0.532, 2.392, 23.675], [3.34, 0.138, 15.83], [2.648, 7.769, 19.602], [0.07, 5.788, 18.111], [5.246, 6.138, 18.173], [0.53, 9.394, 23.676], [6.93, 4.132, 23.242], [8.187, 7.542, 19.49], [8.975, 9.342, 20.009], [1.518, 4.064, 17.815], [4.772, 1.71, 15.546], [6.744, 10.494, 18.386], [8.178, 4.13, 21.657], [8.222, 9.378, 23.621], [5.457, 4.137, 21.852], [1.68, 7.643, 23.247], [0.207, 0.64, 21.859], [2.731, 0.6, 19.62], [2.928, 7.649, 21.66], [4.006, 2.459, 19.96], [9.507, 0.799, 17.9], [8.178, 0.629, 21.663], [5.457, 7.641, 21.854], [9.488, 2.39, 20.006], [5.179, 9.413, 18.125], [0.205, 7.642, 21.86], [4.342, 2.388, 22.142], [6.928, 7.633, 23.245], [6.099, 6.405, 16.25], [7.011, 2.443, 19.246], [1.678, 0.642, 23.25], [8.227, 5.877, 23.616], [9.593, 2.387, 22.144], [4.956, 9.517, 16.15], [5.781, 2.386, 23.67], [2.973, 9.394, 23.62], [0.677, 8.131, 13.288], [7.916, 8.524, 15.244], [8.118, 4.001, 19.568], [2.375, 4.873, 16.034], [0.179, 2.391, 18.075], [1.55, 2.212, 19.483], [3.5, 9.569, 13.931], [8.222, 0.714, 19.436], [2.928, 4.14, 21.656], [2.978, 5.892, 23.611], [2.976, 2.396, 23.618], [9.595, 5.886, 22.143], [7.866, 6.006, 13.747], [3.773, 4.078, 14.724], [1.568, 6.075, 19.444], [9.591, 9.389, 22.147], [6.927, 0.632, 23.247], [4.142, 5.815, 19.978], [5.784, 5.886, 23.666], [4.345, 5.889, 22.138], [9.33, 5.855, 20.031], [0.207, 4.137, 21.858], [2.974, 6.748, 14.911], [1.592, 9.429, 19.356], [1.683, 4.14, 23.245], [4.341, 9.39, 22.145], [5.78, 9.386, 23.673], [2.928, 0.646, 21.663], [3.627, 0.39, 17.847], [5.448, 2.354, 17.696], [6.303, 0.088, 14.43], [6.907, 5.458, 19.017], [0.041, 9.293, 17.231], [1.082, 0.734, 11.741], [3.915, 4.656, 17.623], [9.377, 7.407, 17.927], [1.058, 3.643, 15.127], [6.879, 7.178, 14.814], [1.36, 1.456, 16.503], [9.256, 10.178, 14.762], [9.423, 4.053, 17.953], [1.0, 6.245, 16.466], [2.356, 8.194, 14.157], [4.921, 9.326, 11.779], [3.839, 7.664, 18.011]]}, "structure_after_r2SCAN": {"cell_angstrom": [10.5, 10.5, 29.0], "elements": "O O Si O O Si O O O O Si Si O Si O O Si Si Si O Si O O O Si Si O O O O Si Si O O O O Si O O O O O Si O Si Si O Si O O O O Si O O O O O O O O Si O Si Si Si O O Si O O O O O Hf O O O O O O Hf Hf Hf Hf O Hf Hf O O O O O O O Hf O Hf O O O O O O Hf O Hf Hf O O Hf O Hf O O O O O Hf Hf Hf O O Hf O O O Hf O O O Hf Hf O O Hf O O O O Hf Hf O O O Ag Ag O Ag Ag O O O Mo O Ag O O Mo Ag O", "tags": "10011100110111100111001010010100011010000001010000110001011001111111010121122121211112211111222221211221122211222122111111112222111221221211222211111111111111111", "positions_angstrom": [[8.795, 4.016, 12.197], [4.109, 6.675, 7.453], [1.584, 4.051, 7.976], [9.356, 9.345, 12.008], [5.727, 3.467, 10.61], [1.828, 3.882, 11.044], [2.352, 7.379, 5.7], [8.678, 5.124, 7.594], [1.934, 1.116, 9.688], [8.855, 3.461, 9.697], [1.629, 8.667, 6.421], [8.423, 5.588, 12.124], [0.211, 1.136, 13.848], [2.119, 8.334, 9.568], [6.931, 10.417, 12.271], [1.655, 8.47, 8.047], [7.398, 9.168, 8.51], [1.252, 1.993, 14.692], [8.229, 10.381, 11.378], [3.147, 3.043, 11.402], [3.836, 0.393, 6.278], [2.869, 3.189, 7.508], [3.157, 7.632, 12.282], [0.127, 3.354, 7.812], [3.137, 6.348, 11.322], [7.943, 5.652, 6.23], [7.91, 9.407, 5.41], [0.827, 8.439, 10.578], [6.96, 10.434, 7.589], [2.748, 6.88, 9.847], [5.672, 6.67, 7.873], [6.789, 10.482, 5.968], [5.194, 10.15, 5.728], [3.32, 9.409, 9.83], [2.785, 1.636, 14.069], [5.534, 3.272, 6.635], [10.359, 8.084, 11.823], [0.074, 8.82, 5.933], [6.182, 8.06, 8.569], [6.534, 6.389, 6.542], [7.602, 4.289, 5.357], [2.514, 9.981, 6.026], [3.943, 3.288, 6.279], [4.568, 1.099, 10.394], [9.007, 8.393, 6.135], [4.211, 2.548, 14.159], [3.984, 0.674, 7.884], [2.973, 6.073, 6.447], [8.116, 2.613, 7.26], [3.692, 1.853, 5.524], [0.476, 3.073, 11.387], [1.79, 4.349, 9.53], [9.042, 3.619, 8.108], [3.614, 4.779, 5.625], [7.008, 1.477, 5.324], [7.172, 5.727, 11.122], [8.846, 6.849, 5.582], [2.027, 5.282, 11.869], [1.932, 9.068, 15.567], [8.65, 8.45, 7.734], [5.913, 5.393, 8.841], [3.36, 0.522, 9.394], [8.934, 1.373, 11.281], [9.373, 2.925, 11.135], [4.645, 2.453, 11.268], [5.864, 5.071, 10.429], [9.566, 6.663, 11.663], [4.604, 5.71, 11.2], [7.038, 2.917, 6.094], [7.863, 9.736, 9.928], [1.665, 5.462, 7.198], [5.07, 2.22, 12.825], [0.646, 5.76, 23.377], [6.45, 7.775, 18.447], [3.013, 3.973, 19.132], [8.286, 7.501, 21.368], [5.565, 0.506, 21.563], [5.846, 7.732, 13.538], [8.33, 2.249, 23.322], [4.236, 9.314, 19.745], [0.64, 2.26, 23.382], [3.421, 0.084, 15.579], [2.752, 7.641, 19.318], [0.157, 5.668, 17.828], [5.351, 6.035, 17.918], [0.638, 9.262, 23.383], [7.038, 4.0, 22.95], [8.267, 7.398, 19.204], [9.074, 9.213, 19.709], [1.599, 3.962, 17.544], [4.843, 1.699, 15.4], [6.805, 10.423, 18.145], [8.286, 3.998, 21.364], [8.33, 9.246, 23.328], [5.565, 4.005, 21.56], [1.788, 7.511, 22.954], [0.315, 0.508, 21.566], [2.803, 0.466, 19.342], [3.036, 7.517, 21.367], [4.096, 2.335, 19.673], [9.574, 0.708, 17.58], [8.286, 0.497, 21.37], [5.565, 7.509, 21.562], [9.594, 2.276, 19.709], [5.264, 9.317, 17.85], [0.313, 7.51, 21.567], [4.45, 2.256, 21.849], [7.036, 7.501, 22.953], [6.175, 6.284, 16.015], [7.107, 2.337, 19.03], [1.786, 0.51, 22.957], [8.335, 5.745, 23.323], [9.701, 2.255, 21.851], [5.067, 9.472, 15.883], [5.889, 2.254, 23.377], [3.081, 9.262, 23.327], [0.714, 8.015, 13.237], [7.982, 8.491, 15.164], [8.219, 3.896, 19.281], [2.485, 4.819, 15.776], [0.26, 2.295, 17.779], [1.638, 2.071, 19.173], [3.503, 9.532, 13.742], [8.331, 0.586, 19.147], [3.037, 4.008, 21.364], [3.086, 5.761, 23.318], [3.084, 2.264, 23.326], [9.703, 5.754, 21.851], [8.026, 5.969, 13.67], [3.9, 4.058, 14.488], [1.664, 5.971, 19.157], [9.699, 9.257, 21.854], [7.035, 0.501, 22.954], [4.24, 5.696, 19.705], [5.893, 5.754, 23.374], [4.453, 5.757, 21.845], [9.455, 5.721, 19.746], [0.315, 4.005, 21.566], [3.12, 6.673, 14.758], [1.674, 9.289, 19.094], [1.791, 4.008, 22.952], [4.449, 9.258, 21.852], [5.888, 9.254, 23.38], [3.036, 0.515, 21.37], [3.695, 0.264, 17.59], [5.716, 2.264, 17.369], [6.434, 0.027, 14.345], [7.009, 5.395, 18.826], [0.123, 9.155, 17.024], [1.203, 0.642, 11.722], [3.999, 4.572, 17.355], [9.428, 7.252, 17.635], [1.167, 3.59, 14.845], [6.984, 7.147, 14.648], [1.463, 1.394, 16.228], [9.347, 10.138, 14.61], [9.494, 3.94, 17.646], [1.084, 6.168, 16.2], [2.42, 8.108, 14.043], [5.001, 9.291, 11.719], [3.949, 7.551, 17.734]]}, "run_times": ["melt and quench of 2 cells with the learned potential PET-MAD, 64 runs (161 atoms): 1,907 to 6,423 s each on 4 vCPUs (AMD EPYC, Intel Xeon).", "r²SCAN relaxation, 124 runs (161 atoms): 119 to 1,151 s each on 16 vCPUs (AMD EPYC, Intel Xeon).", "HSE06 single point, 4 runs (161 atoms): 482 to 932 s each on 16 vCPUs (AMD EPYC, Intel Xeon)."]}